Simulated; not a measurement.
{"formula": "C14H26Cu2N4O10", "space_group": "P-1", "property": "surface energy and band edges", "of": {"face": "(0 1 0)", "terminations": ["H, with H (out of CH) at 0.40 Å, N (out of HN) at 0.79 Å, H at 0.93 Å, H at 1.07 Å, CH (out of CHO) at 1.57 Å and Cu at 1.74 Å beneath it as cut", "O (out of CHO), with H (out of HN) at 0.71 Å, C (out of CH) at 1.08 Å, HO2 at 1.23 Å and HO at 1.78 Å beneath it as cut"]}, "method": {"name": "r²SCAN+rVV10 on a slab", "program": "dft"}, "notes": ["The cut isn't flat, but goes round some atoms.", "The cut breaks 3.1 Cu–O (1.99 to 2.40 Å) bonds per nm², besides 6.2 H···O (1.68 to 2.07 Å) hydrogen bonds, for the two new faces together.", "The slab's two sides differ, so its energy and stress are their means, and any pair of numbers is in the order of the terminations.", "The slab is bare and stoichiometric. A learned potential (PET-OMat) chose its cut.", "The remaining notes are on the crystal's structure and ground state.", "r²SCAN binds monovalent Cu in oxides too weakly against divalent Cu and the metal, by about 0.1 eV for each Cu atom in our test against measurement. So it makes Cu₂O unstable against CuO and Cu, though the real one is stable.", "Without a U, the gap in r²SCAN+rVV10 of a compound with moments on an open d shell can be several times too narrow.", "r²SCAN+rVV10 can choose the wrong magnetic order, or give one to a crystal that really has none."], "caution": "Some of these results are doubtful; see the notes after them.", "structure": {"cell": {"a": 7.357, "b": 8.605, "c": 8.788, "alpha": 100.45, "beta": 93.25, "gamma": 114.87}, "sites": [["N", "2i", 0.1063, 0.8751, 0.1259], ["N", "2i", 0.3428, 0.5329, 0.1707], ["H", "2i", 0.0169, 0.2286, 0.8539], ["H", "2i", 0.104, 0.2881, 0.5859], ["H", "2i", 0.1744, 0.8242, 0.0464], ["H", "2i", 0.1706, 0.0173, 0.3598], ["H", "2i", 0.2249, 0.4121, 0.166], ["H", "2i", 0.282, 0.6093, 0.1353], ["H", "2i", 0.3099, 0.8941, 0.32], ["H", "2i", 0.3004, 0.1202, 0.853], ["H", "2i", 0.3452, 0.6354, 0.4108], ["H", "2i", 0.3743, 0.0883, 0.25], ["H", "2i", 0.4581, 0.1877, 0.0091], ["H", "2i", 0.4216, 0.2652, 0.661], ["H", "2i", 0.4956, 0.5206, 0.373], ["Cu", "1a", 0, 0, 0], ["Cu", "1e", 0.5, 0.5, 0], ["C", "2i", 0.0464, 0.6614, 0.6021], ["C", "2i", 0.056, 0.3799, 0.5482], ["C", "2i", 0.0787, 0.8311, 0.7091], ["C", "2i", 0.1043, 0.5403, 0.6509], ["C", "2i", 0.2321, 0.586, 0.8064], ["C", "2i", 0.2484, 0.974, 0.2723], ["C", "2i", 0.4461, 0.6112, 0.3333], ["O", "2i", 0.0346, 0.1885, 0.1842], ["O", "2i", 0.1981, 0.9727, 0.6819], ["O", "2i", 0.26, 0.4617, 0.8461], ["O", "2i", 0.3072, 0.7419, 0.884], ["O", "2i", 0.3351, 0.1897, 0.9622]], "relaxed_in": "r²SCAN+rVV10", "starting_structure": "a measured one from the Crystallography Open Database", "slab": {"atoms": 168, "thickness_A": 22.8, "surface_cell": {"a": 7.36, "b": 8.79, "gamma": 86.7}}}, "values": {"mean_surface_energy_J_per_m2": null, "ionisation_energy_eV": null, "electron_affinity_eV": null}, "ground_state": {"method": "r²SCAN+rVV10", "program": "dft", "energy_above_hull_meV_per_atom": 142, "magnetic_order": "ferromagnetic", "kind_of_order_is_decided_in_this_method": false}, "notes_on_the_results": {"notes": ["As cut, the slab has an electric field inside, from a polar cut or from charge that passes between its sides, and it wasn't relaxed. Another termination of this face needn't have one. Such a field tilts a slab's levels, and makes its energy depend on its thickness. So its figures are unreliable, and none is given as a value.", "The remaining notes are on the crystal's structure and ground state.", "The magnetic order is undecided, since the lowest states are too close to rank with confidence."], "on_the_method": {"known_error": "None applies, since it gives no value."}}, "run_times": {"this_property": ["The learned potential PET-OMat, first guess at the structure, which DFT may not use (56 atoms): 22 s on 4 vCPUs (Intel Xeon).", "The learned potential PET-OMat, screening and relaxations of candidate slabs, 10 runs: from 9 s (at most 96 atoms) to 22 min (at most 200 atoms, 13 faces) on 16 vCPUs, summing to 47 min.", "r²SCAN+rVV10 relaxation in a fixed cell, 2 runs (4 k-points, spin-polarised, cell with vacuum): 3.0 min (168 atoms, 14 steps) and 10 min (280 atoms, 23 steps) on 16 vCPUs.", "r²SCAN+rVV10 single point, 24 runs (spin-polarised): from 14 s (56 atoms, 24 k-points) to 16 min (168 atoms, 56 k-points, cell with vacuum) on 16 vCPUs, summing to 1.7 h.", "r²SCAN+rVV10 single point with band energies, 2 runs (spin-polarised): 14 s (56 atoms, 18 k-points, bands at 1 k-point) and 5.2 min (280 atoms, 4 k-points, bands at 14 k-points, cell with vacuum) on 16 vCPUs.", "HSE06 single point with band energies (56 atoms, 18 k-points, bands at 4 k-points, spin-polarised): 77 s on 16 vCPUs (Intel Xeon).", "HSE06 single point (168 atoms, 4 k-points, spin-polarised, cell with vacuum): 10 min on 16 vCPUs (AMD EPYC).", "Together these used 47 vCPU-hours.", "These runs were for 7 cuts of its faces together."]}}